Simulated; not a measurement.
{"formula": "Cu2MnTe4", "space_group": "Imma", "property": "Bader charges", "method": {"name": "r²SCAN, with Bader's analysis of the density", "program": "our DFT code", "known_error": "In our tests on over 100 crystals, our DFT code's and VASP's mean charges of an element differed by 0.01 e in the median, and by about 0.3 e at most, in perchlorates, where our DFT code's match a calculation with all the electrons."}, "notes": ["Sites are numbered by element in the order of the structure's list, and are given only where an element's atoms differ by 0.05 e or more.", "A Bader charge is not an oxidation state: in a salt it's usually smaller, and in an alloy it also counts how the atoms share the space.", "Our own script averages the atoms' charges, and gives any maximum of the density on a bond between two like atoms of a non-metal or metalloid to those atoms.", "Electrons between the atoms, as in an electride, count as an atom's unless the density has a maximum there.", "The values leave out spin–orbit coupling.", "The remaining notes are on the crystal's structure and ground state.", "r²SCAN can give a metal moments that are too large, or that the real one lacks, and can choose the wrong order."], "structure": {"cell": {"a": 7.827, "b": 7.867, "c": 11.243}, "sites": [["Cu", "4a", 0, 0, 0], ["Cu", "4e", 0, 0.25, 0.6197], ["Mn", "4c", 0.25, 0.25, 0.25], ["Te", "8h", 0, 0.0097, 0.245], ["Te", "8i", 0.234, 0.25, 0.0082]], "relaxed_in": "r²SCAN", "starting_structure": "a calculated one from the Alexandria database"}, "values": {"mean_charges_e": {"Cu": 0.25, "Mn": 0.88, "Te": -0.34}, "charges_of_unlike_sites_e": {"Cu1": 0.29, "Cu2": 0.2, "Te1": -0.4, "Te2": -0.29}, "mean_basin_volumes_Å3": {"Cu": 15.1, "Mn": 12.4, "Te": 32.6}}, "ground_state": {"method": "r²SCAN", "program": "our DFT code", "energy_above_hull_meV_per_atom": 61, "magnetic_order": "ferromagnetic"}, "run_times": {"this_property": ["Our DFT code, r²SCAN single point with Bader charges (14 atoms, 245 k-points, spin-polarised): 98 s on 16 vCPUs (Intel Xeon)."]}}